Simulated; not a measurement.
{"formula": "BaAgAsSe3", "space_group": "C2/m", "property": "refractive index and optical absorption", "method": {"name": "r²SCAN+rVV10 by independent particles, moved to HSE06's gap, without excitons, local fields, phonons or spin–orbit coupling", "program": "dft", "known_error": "In our tests on 54 crystals with direct gaps over 1.2 eV, it missed the refractive index measured below the gap by 3% on average, while Abbe numbers were about a quarter too high, and absorption near the edge was often only half the measured."}, "notes": ["Local fields, which are strong in a molecule or a molecular ion, would lower the index most along its bonds, and can halve the birefringence.", "The onsets share the error of HSE06's gap. In our tests on 80 compounds of Cu or Ag, HSE06 missed the measured gap by 0.35 eV on average, and was usually too narrow.", "Coordinates of k are in the reciprocal axes of the conventional cell.", "The remaining notes are on the crystal's structure and ground state.", "r²SCAN+rVV10 puts Cu's and Ag's filled d levels too high, so such a compound's gap is typically 0.6 to 1.1 eV too narrow, and can close."], "caution": "Some of these results are doubtful; see the notes after them.", "values": {"refractive_index_at_long_wavelengths": 2.78, "electronic_permittivity": 7.73, "refractive_index_at_589_nm": 3.25, "refractive_index_at_589_nm_by_polarisation": {"at 25° from c": 3.1, "along b": 3.11, "at 49° from a": 3.51}, "birefringence_at_long_wavelengths": 0.286, "birefringence_at_589_nm": 0.414, "abbe_number": null, "onset_of_direct_absorption_at_1_per_μm_eV": 1.85, "onset_above_band_gap_eV": 0.52, "onset_of_direct_absorption_at_10_per_μm_eV": 2.5, "direct_absorption_at_589_nm_per_μm": 5.0, "efficiency_of_an_ideal_solar_cell_0.5_μm_thick_by_direct_absorption_percent": 20.0}, "structure": {"cell": {"a": 10.785, "b": 7.603, "c": 8.887, "beta": 113.32}, "sites": [["Ag", "4g", 0, 0.1934, 0], ["Ba", "4i", 0.2078, 0, 0.6751], ["As", "4i", 0.4098, 0, 0.32], ["Se", "4i", 0.239, 0, 0.0578], ["Se", "8j", 0.0462, 0.2474, 0.3066]], "relaxed_in": "r²SCAN+rVV10", "starting_structure": "a calculated one from the Alexandria database"}, "ground_state": {"method": "r²SCAN+rVV10", "program": "dft", "energy_above_hull_meV_per_atom": 78, "magnetic_order": "none"}, "notes_on_the_results": {"notes": ["Every transition is moved up by 0.50 eV, which makes the least direct gap 1.55 eV, as in HSE06. The band gap in HSE06 is 1.33 eV, and without phonons nothing is absorbed between the two.", "The transition across r²SCAN+rVV10's least direct gap, at the zone-boundary point k = (1, 0, 0), is forbidden or nearly so: its Kane energy 2|p|²/m is under 0.01 eV. The first transition at that point whose mean Kane energy is 1 eV or more lies 0.56 eV higher.", "Direct absorption that is under 1 per μm, but can still matter in a thick piece, begins at the least direct gap of 1.55 eV.", "Some polarisation reaches 1 per μm at 1.71 eV, and at 1.97 eV all of them do, a spread of 0.25 eV. The first polarisation lies along a and the last at 4° from c, 62° apart.", "Up to 9 eV, the mean ε₂, smoothed by 0.1 eV, has peaks of 9.4 at 3.7 eV, 8.1 at 4.5 eV and 7.5 at 6.7 eV.", "Light of 589 nm lies above the direct gap, so the index there is the real part of a complex one, which we haven't tested and which can change fast with the wavelength. The mean index rises by 0.1965 from 656 to 486 nm, for an Abbe number of 11.4, which doesn't count, since the crystal absorbs at or near those wavelengths.", "Sunlight (AM1.5G) offers 35.2 mA/cm² above the band gap of 1.33 eV, of which a film 500 nm thick on a mirror, with no reflection at its front, absorbs 21.2 by direct transitions. With only the radiative loss of a perfect absorber with that gap, a film's efficiency would be 20.0%."]}, "run_times": {"this_property": ["HSE06 single point with band energies (12 atoms, 48 k-points, bands at 4 k-points): 32 s on 16 vCPUs (AMD EPYC).", "HSE06 single point (12 atoms, 48 k-points): 25 s on 16 vCPUs (AMD EPYC).", "r²SCAN+rVV10 single point with independent-particle optics (12 atoms, 128 k-points, 162 bands, k·p interpolation between the k-points): 42 s on 16 vCPUs (AMD EPYC).", "r²SCAN+rVV10 single point with independent-particle optics (12 atoms, 128 k-points, 1 k-point for the optics, 29 empty bands): 21 s on 16 vCPUs (AMD EPYC).", "Together these used 32 vCPU-minutes."]}}